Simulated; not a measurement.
{"fragment": "Hf(CpH)(NH2)Cp", "formula": "HfC10H13N", "abbreviations": {"CpH": "cyclopentadiene, C5H6", "Cp": "cyclopentadienyl, C5H5"}, "face": "HfN(100)", "about": "Part of a network of reactions for the thermal atomic layer deposition of HfN on itself. The slab was cut from the crystal at rev-vdW-DF2's lattice (a = 4.529 Å), and is 6.9 Å thick, with its lowest 50% of atoms held and Hf and N outermost. In rev-vdW-DF2 it had the lowest surface energy of 6 endings with the film's own formula, of 6 low-index faces that aren't polar, each in its smallest cell. In rev-vdW-DF2's tests of this slab with Cl, CO and an adatom, a finer k-mesh than the energies' moved an energy of adsorption by up to 0.02 eV (1.1%), a wider cell (where the site was the same) by 0.01 eV (0.6%), and more held layers by 0.07 eV (3.0%), where the percentages are of those energies' mean size. Its low work function can bring the program's warning of density in the vacuum, but 7.5 Å more vacuum moved the energies of NH₃, NH₂ and Br by at most 0.001 eV (0.1% of their binding). Vibrations are taken on a rigid slab, so by the reduced mass the stretch of a bond to one of its N, other than H's, can be a quarter or more too low.", "method": "Plane-wave PAW DFT. rev-vdW-DF2 made the structures and vibrations, from starts that learned potentials proposed, and r²SCAN+rVV10, optB88-vdW and RPBE are single points on those structures. optB88-vdW is close kin to rev-vdW-DF2, so their agreement shows little, and RPBE has no dispersion, so it binds large fragments too weakly. A star marks what is adsorbed. Each fragment is alone in its cell on a clean face, where a film that grows is crowded and rough. Energies are electronic, with no zero-point energy unless they say so. The slab is Hf60N60, with its lowest 60 atoms held, in a cell of 1.54 nm² by 25 Å, with a dipole correction. Its k-mesh is 2×2 shifted for structures and 3×3 shifted for energies, which are extrapolated from a Gaussian smearing of 0.2 eV. Each energy had a search for lower electronic states. rev-vdW-DF2's also tested for a magnet, and the other methods have spin only where it found one. Free molecules and solids were relaxed in rev-vdW-DF2 too, in cells and meshes of their own, and each method has one cutoff for them and the slab. Atoms count as bonded within 1.22 times the sum of their covalent radii plus 0.1 Å, and hollows of different stacking aren't told apart. Wavenumbers are with the slab held still, so by the reduced mass the stretch of a bond to one of its atoms is too low, by up to about half where that atom is much the lighter.", "search": "The learned potential PET-MAD relaxed 112 starts, which were made by docking it at random sites. It then tried 96 changes to the lowest. Another learned potential relaxed 144 more starts. DFT relaxed 4 of the proposed structures.", "known_errors": ["Against 9 binding energies of H, O and small molecules on Ru, Rh and Ir, derived from measurements, the mean absolute error was 0.33 eV (29% of the mean size) in rev-vdW-DF2, 0.49 (43%) in r²SCAN+rVV10, 0.33 (29%) in optB88-vdW and 0.29 (25%) in RPBE. In rev-vdW-DF2, all of them were too strong. RPBE's error is mostly that of NH₃ and two alkanes, which it binds too weakly or not at all. In rev-vdW-DF2, 7 differences between them of over 0.2 eV (0.61 on average) were 25% off, and 100% had the right sign. So rev-vdW-DF2 missed our pass mark (0.2 eV and 25%, with differences under 50% off and 85% right in sign). Trends between faces are barely tested. No measured case had a halogen, a precursor or a large ligand, or was on Mo or a compound.", "In all 26 whole reactions that were checked against tabulated enthalpies (of metal halides, carbonyls and RuO₄), all four methods put the way from the gaseous precursor to the film too far uphill, by a mean 1.6 to 1.9 eV a molecule (47% to 57% of the mean size). Their spread doesn't show this error, and how it's shared among the steps is unknown.", "A random 75 early fragments were searched again, about three times as hard and from another seed. In rev-vdW-DF2 that found a state over 0.1 eV lower (3% of a mean formation energy) in 6 of them, by at most 0.8 eV. The larger ones among them had had about 50 to 65 starts on PET-MAD, where later ones have 112."], "first_starts_that_became_something_else_on_PET-MAD": {"HfH(cyclo[CCHCH2CHCH])(NH2)(Cp)*": 4, "HfH(cyclo[CCHCHCHCH])(CpH)(NH2)*": 1}, "formation_energy_eV": {"reaction": "Hf(solid) + 10 CH4(g) + NH3(g) → Hf(CpH)(NH2)(Cp)* + 15 H2(g)", "rev-vdW-DF2": 7.33, "r²SCAN+rVV10": 8.09, "optB88-vdW": 6.98, "RPBE": 10.84, "range": "3.86 eV, 46% of their mean size (1.11 eV without RPBE)", "signs": "agree"}, "in_rev-vdW-DF2": {"bonded": "Hf to 4 Hf and 1 N; C to 1 Hf (×2); H to 1 Hf (×2); N to 1 Hf", "bonds_to_the_slab_Å": {"Hf1–N(s)": [2.28], "Hf1–Hf(s)": [3.24, 3.29, 3.3, 3.37], "C11–Hf(s)": [2.4], "H12–Hf(s)": [2.25], "C17–Hf(s)": [2.73], "H18–Hf(s)": [2.33], "N23–Hf(s)": [2.23]}, "own_bonds_Å": {"Hf1–C2": 2.23, "C2–C4": 1.47, "C4–C6": 1.35, "C6–C8": 1.51, "Hf1–C11": 2.42, "C2–C11": 1.52, "C8–C11": 1.55, "Hf1–C13": 2.55, "Hf1–C15": 2.58, "C13–C15": 1.41, "Hf1–C17": 2.55, "C15–C17": 1.42, "Hf1–C19": 2.52, "C17–C19": 1.44, "Hf1–C21": 2.51, "C13–C21": 1.43, "C19–C21": 1.41, "Hf1–N23": 2.23}, "bader_charge_e": -0.51, "bader_charges_e": {"Hf1": 1.81, "C2": -0.32, "C4": -0.06, "C6": -0.08, "C8": 0.03, "C11": -0.5, "C13": -0.14, "C15": -0.12, "C17": -0.3, "C19": -0.17, "C21": -0.12, "N23": -1.3}, "work_function_eV": {"clean": 2.87, "with_it": 2.9}, "d_band_centre_of_the_bonded_atoms_when_clean_eV": 1.44, "largest_move_of_a_slab_atom_Å": 0.16, "wavenumbers_cm-1": "50 58 62 85 93 103 116 126 144 177 215 245 250 266 283 357 384 399 440 500 532 591 594 655 662 689 694 748 770 776 789 817 823 835 870 884 890 910 914 927 972 988 1000 1016 1038 1045 1054 1087 1091 1111 1138 1206 1230 1246 1321 1341 1356 1409 1424 1434 1492 1558 2775 2806 2818 2958 2979 3065 3098 3115 3133 3138 3153 3349 3441", "poses_and_their_eV_above_it_on_the_structures_mesh": [["Hf to 4 Hf and 1 N; C to 1 Hf (×2); H to 1 Hf (×2); N to 1 Hf", 0.0], ["Hf to 4 Hf and 1 N; C to 1 Hf (×2); H to 1 Hf (×2); N to 1 Hf", 0.03], ["Hf to 4 Hf and 1 N; C to 1 Hf (×3); H to 1 Hf (×2); N to 1 Hf", 0.14], ["Hf to 4 Hf and 1 N; C to 1 Hf (×2); H to 1 Hf; N to 1 Hf", 0.29]], "structure_Å": "Hf1 0.00 0.00 2.33; C2 -1.90 0.15 3.49; H3 -2.56 -0.73 3.48; C4 -1.72 0.89 4.74; H5 -1.55 0.40 5.70; C6 -1.78 2.23 4.57; H7 -1.65 2.97 5.36; C8 -2.11 2.58 3.14; H9 -3.10 3.08 3.06; H10 -1.39 3.32 2.71; C11 -2.10 1.21 2.41; H12 -3.09 1.03 1.94; C13 1.25 -0.46 4.51; H14 1.12 0.27 5.31; C15 2.25 -0.42 3.52; H16 3.06 0.30 3.44; C17 2.04 -1.51 2.62; H18 2.82 -1.91 1.97; C19 0.88 -2.23 3.09; H20 0.50 -3.15 2.65; C21 0.40 -1.58 4.25; H22 -0.45 -1.88 4.84; N23 0.99 1.99 2.22; H24 1.84 2.11 2.79; H25 0.35 2.74 2.51; Hf(s) -1.93 1.18 0.02; Hf(s) 1.21 1.98 0.00; Hf(s) -1.15 -1.97 -0.06; Hf(s) 2.01 -1.18 -0.10; N(s) 0.05 0.02 0.06"}, "run_times": ["a search for a fragment's poses with the learned potential PET-MAD (145 atoms): 1,394 s on 16 vCPUs (AMD EPYC).", "relaxations with a learned potential, and not DFT (145 atoms): 34 s on one shared H100.", "rev-vdW-DF2 relaxation of a slab, 5 runs (120 to 145 atoms): 125 to 3,531 s each on 16 vCPUs (AMD EPYC, Intel Xeon).", "a run of the DFT code that needed more memory, 2 runs (120 to 145 atoms): 261 to 1,107 s each on 16 vCPUs (AMD EPYC, Intel Xeon).", "rev-vdW-DF2 single point on a slab, with a search for lower electronic states, 2 runs (120 to 145 atoms): 711 to 928 s each on 32 vCPUs (AMD EPYC, Intel Xeon).", "r²SCAN+rVV10 single point on a slab, with a search for lower electronic states, 2 runs (120 to 145 atoms): 899 to 1,120 s each on 16 vCPUs (Intel Xeon).", "optB88-vdW single point on a slab, with a search for lower electronic states, 2 runs (120 to 145 atoms): 219 to 249 s each on 16 vCPUs (AMD EPYC, Intel Xeon).", "RPBE single point on a slab, with a search for lower electronic states, 2 runs (120 to 145 atoms): 162 to 283 s each on 16 vCPUs (AMD EPYC, Intel Xeon).", "rev-vdW-DF2 single point on a slab, with a search for lower electronic states (120 atoms): 70 s on 16 vCPUs (AMD EPYC).", "rev-vdW-DF2 force constants of an adsorbate by finite differences in the DFT code, 5 runs (145 atoms): 1,384 to 2,413 s each on 16 vCPUs (AMD EPYC, Intel Xeon)."]}